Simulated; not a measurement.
{"step": "O–H → H on another O, sought towards the channel's middle, in a cell of charge +1", "site": "one of the stack's own O atoms", "place": "1.1 Å into the amorphous Al₂O₃ from interface 2, bixbyite In₂O₃(001) over amorphous Al₂O₃", "stack": "amorphous Al₂O₃ on bixbyite In₂O₃(001)", "series": ["a proton's hop in amorphous Al₂O₃, towards the channel's middle, in a stack of amorphous Al₂O₃ on bixbyite In₂O₃(001), by its depth at interface 2, bixbyite In₂O₃(001) over amorphous Al₂O₃"], "model": "The clean cell has 230 atoms and is 10.2 × 10.2 Å in the plane. It repeats 15 Å of bixbyite In₂O₃ and 12 Å of amorphous Al₂O₃, with no vacuum. The periodic stack has 15 Å of bixbyite In₂O₃(001), at its own lattice, and 12 Å of amorphous Al₂O₃, with two abrupt interfaces and no hydrogen. The glass was melted and quenched between the crystal's faces, with springs to keep the crystal whole, on the learned potential NEP89, and then annealed on the learned potential PET-MAD, while a restraint kept the layers from polarising along the normal. This one was chosen from 8 that r²SCAN relaxed, by their energies, gaps, built-in fields and odd coordinations. r²SCAN aged it by keeping whichever of 140 local disturbances lowered it, and relaxed its atoms and its period. It is one model of many possible local structures. The disorder of so small a cell leaves a built-in field of about 0.5 V/nm in the film, in HSE06, which shifts its levels with depth.", "method": "Plane-wave PAW DFT in our DFT code, with waves that fade out about a cutoff of 510 eV and end at 561, the one k-point (¼, ¼, ¼) and 0.01 eV of Gaussian smearing. A model of springs sketched routes for this step, with its possible partners and the sides from which they meet. A learned potential followed those, and proposed 3 routes. The meta-GGA r²SCAN took a single point at each one's top, and relaxed the ends of the lowest 2, with all atoms free in a fixed lattice. It ran a climbing-image nudged elastic band of five inner images on 1 of them. The screened hybrid HSE06 then relaxed that route's ends and band again. The values in the double range-separated hybrid HISS are single points on HSE06's structures. A charge's periodic images are removed by this study's own solution of Komsa and Pasquarello's model for layered dielectrics. A band edge is the bulk's in the same functional, lined up by the potential in its layer. Every functional's start, top and end were solved with a search for lower electronic states. This is one step at one site of one model, and another mechanism can be lower. The energies have no vibrations, tunnelling or temperature.", "known_errors": "Against 10 measured activation energies of H₂'s reaction with dangling bonds and of the H's loss, with zero-point terms, HSE06 was 0.35 eV off on average (16% of their size). That missed our marks, but beat predicting no change between like cases. The others' mean misses were: HISS 0.36 eV (17%), r²SCAN 0.39 eV (18%). At the Si and Ge of a channel, its barriers counted from H₂ in the gas were on average 0.33 eV too low (21%), and its energies to free an H atom 0.48 eV too high (18%). Some of the measured barriers count from H₂ dissolved in the oxide, which could move that first error by 0.1 eV (6%) either way. Those are all in Si, SiGe, SiC or SiO₂, and no other material's, passivant's or step's energy was checked. In 162 cases drawn at random, a wider search from another seed found a top over 0.1 eV lower in r²SCAN for 11, by up to 1.05 eV (65% of its barrier). In 124 cases, VASP's r²SCAN barrier on the same structures differed by 0.01 eV on average (0.9%).", "conventions": "The reaction energy is the end's less the start's. Each is this route's own local minimum, with the reactants or the products side by side, and their lowest form can lie well under it. Atoms keep their numbers in the clean stack, but for added ones and the site's own H, which follow those, and z runs across the layers. Each near atom is given in one periodic image, so a bond may cross the cell's edge. An IAO charge is an atom's charge in our DFT code's intrinsic atomic orbitals. This thin cell's gap is wider than the bulk's, so it can hold a carrier on atoms that it would leave in a thick layer.", "bonds_in_HSE06": {"broken": ["In7–O185", "O167–H231"], "formed": ["O185–H231"]}, "barrier_eV": {"HSE06": 0.25, "HISS": 0.35, "r²SCAN": 0.21}, "reverse_barrier_eV": {"HSE06": 0.38, "HISS": 0.43, "r²SCAN": 0.37}, "reaction_energy_eV": {"HSE06": -0.13, "HISS": -0.09, "r²SCAN": -0.17}, "agreement_of_the_functionals": {"spread_of_the_barrier": "0.14 eV, or 56% of HSE06's barrier", "all_give_the_reaction_energy_one_sign": true}, "paths": {"HSE06": {"distance_along_it_angstrom": [0.0, 0.3, 0.56, 0.85, 1.18, 1.48, 1.85], "uncorrected_energy_eV": [0.0, 0.02, 0.1, 0.25, 0.01, -0.11, -0.13], "lengths_angstrom": {"In7–O185": [2.24, 2.29, 2.4, 2.47, 2.52, 2.58, 2.59], "O167–H231": [0.98, 1.0, 1.03, 1.22, 1.62, 1.92, 2.17], "O185–H231": [1.88, 1.74, 1.56, 1.24, 1.01, 0.98, 0.97]}}, "r²SCAN": {"distance_along_it_angstrom": [0.0, 0.35, 0.75, 1.0, 1.3, 1.59, 1.82], "uncorrected_energy_eV": [0.0, 0.04, 0.2, 0.04, -0.12, -0.17, -0.18], "lengths_angstrom": {"In7–O185": [2.25, 2.32, 2.45, 2.49, 2.54, 2.56, 2.56], "O167–H231": [0.99, 1.01, 1.22, 1.53, 1.84, 2.09, 2.25], "O185–H231": [1.85, 1.67, 1.25, 1.04, 0.99, 0.97, 0.97]}}}, "hydrogen's_vibrations_in_r²SCAN": {"moving_atoms_with_all_others_held": ["H231"], "harmonic_modes_per_cm": {"start": [813, 1180, 3195], "top": ["961i", 1357, 1536], "end": [674, 848, 3557]}, "zero_point_energy_to_add_eV": {"barrier": {"H": -0.142, "D": -0.101}, "reverse_barrier": {"H": -0.136, "D": -0.096}, "reaction_energy": {"H": -0.007, "D": -0.005}}}, "rates": {"about": "Estimates as (kT/h) exp(−barrier/kT), with any zero-point term above, and with no entropy or tunnelling. They are for atoms that already lie as at that end, so the supply of a reactant isn't in them. A barrier under 0.15 eV has none, nor has a path with no top between its ends, or an end that is held or that lies over a dip. The isotope ratio is from the harmonic partition functions of the modes above. An error of 0.1 eV is a factor of 18 at 125 °C, and of 6 at 400 °C.", "forward at 125 °C": {"log10_per_second": {"HISS": 10.3}, "rate_over_that_with_D_for_every_moving_H": 3.6}, "forward at 400 °C": {"log10_per_second": {"HISS": 11.6}, "rate_over_that_with_D_for_every_moving_H": 2.3}, "reverse at 125 °C": {"log10_per_second": {"HSE06": 9.8, "HISS": 9.2, "r²SCAN": 10.0}, "spread_in_decades": 0.8, "rate_over_that_with_D_for_every_moving_H": 3.6}, "reverse at 400 °C": {"log10_per_second": {"HSE06": 11.3, "HISS": 10.9, "r²SCAN": 11.4}, "spread_in_decades": 0.5, "rate_over_that_with_D_for_every_moving_H": 2.4}}, "electrons_in_HSE06": {"gap of bixbyite In₂O₃, eV": 2.6, "start": {"iao_charges": {"H231": 0.4, "O167": -0.74, "O185": -0.87}}, "top": {"iao_charges": {"H231": 0.37, "O167": -0.79, "O185": -0.83}}, "end": {"iao_charges": {"H231": 0.4, "O167": -0.86, "O185": -0.74}}}, "ends_in_HSE06": {"start": [{"atom": "H231", "bonds_angstrom": {"O167": 0.984}}, {"atom": "O167", "bonds_angstrom": {"H231": 0.984, "Al149": 1.846, "Al123": 2.035, "In7": 2.417}, "bond_angles_degrees": [78.7, 93.8, 95.2, 102.6, 129.9, 134.2]}, {"atom": "O185", "bonds_angstrom": {"Al154": 1.78, "In2": 2.112, "In7": 2.238}, "bond_angles_degrees": [98.3, 121.3, 131.0]}], "end": [{"atom": "H231", "bonds_angstrom": {"O185": 0.968}}, {"atom": "O167", "bonds_angstrom": {"Al149": 1.819, "Al123": 1.881, "In7": 2.21}, "bond_angles_degrees": [98.2, 129.4, 132.2]}, {"atom": "O185", "bonds_angstrom": {"H231": 0.968, "Al154": 1.85, "In2": 2.165}, "bond_angles_degrees": [99.3, 106.8, 119.7]}]}, "near_atoms_in_HSE06_angstrom": {"start": {"H231": [-0.11, -0.29, -0.42], "O167": [-0.4, -1.22, -0.49], "O185": [0.0, 1.06, 0.89], "O111": [-1.37, 0.92, -1.37], "In7": [-1.26, -0.62, 1.69], "Al154": [-0.68, 2.25, -0.24], "Al149": [1.12, -2.08, -1.08], "Al123": [-2.11, -0.76, -1.49], "O192": [2.27, -1.71, 0.33], "O186": [1.43, -0.71, -2.46], "O207": [-2.89, -0.46, 0.28], "In2": [1.42, 2.3, 1.84], "O214": [0.25, 2.65, -1.86], "O228": [-1.41, -1.16, -3.17], "O212": [0.27, -3.7, -0.6], "O177": [-2.31, 2.83, 0.62], "O105": [2.45, 0.67, 2.73], "O96": [-2.17, 0.77, 3.05], "O211": [0.32, 3.77, 0.43], "O179": [-2.8, -2.64, -1.51], "Al139": [-1.49, -3.9, -1.06], "O93": [-0.2, 3.07, 3.13]}, "top, those over 0.1 Å from the start": {"H231": [0.0, 0.0, 0.0], "O167": [-0.39, -1.09, -0.39], "O185": [0.08, 1.01, 0.71], "O111": [-1.45, 1.02, -1.39], "In7": [-1.32, -0.78, 1.68], "Al149": [1.08, -1.99, -1.04], "Al123": [-2.05, -0.7, -1.43]}, "end, those over 0.1 Å from the start": {"H231": [0.5, 0.4, 0.19], "O167": [-0.58, -1.38, -0.44], "O185": [0.14, 1.08, 0.77], "In7": [-1.33, -0.89, 1.58], "Al154": [-0.67, 2.34, -0.31], "Al149": [1.0, -2.05, -1.03], "O207": [-2.96, -0.39, 0.33], "In2": [1.5, 2.37, 1.86], "O96": [-2.08, 0.66, 2.97]}}, "run_times": ["r²SCAN relaxation in our DFT code (230 atoms): 73 s on 16 vCPUs (AMD EPYC).", "r²SCAN single point with a search for lower states in our DFT code, 4 runs (230 to 231 atoms): 95 to 113 s each on 16 vCPUs (AMD EPYC).", "sketches of the reaction's routes from a model of springs: 5 s on 2 vCPUs (AMD EPYC).", "searches for saddles and their ends with a learned potential, and not DFT (231 atoms): 17 s on one shared H100.", "r²SCAN single point in our DFT code, 3 runs (231 atoms): 32 to 55 s each on 16 vCPUs (AMD EPYC, Intel Xeon).", "r²SCAN relaxation of a reaction's end in our DFT code, 4 runs (231 atoms): 81 to 250 s each on 16 vCPUs (AMD EPYC, Intel Xeon).", "r²SCAN elastic band in our DFT code (231 atoms): 369 s on 16 vCPUs (AMD EPYC).", "HSE06 relaxation in our DFT code (230 atoms): 186 s on 16 vCPUs (AMD EPYC).", "HSE06 single point with a search for lower states in our DFT code (230 atoms): 371 s on 32 vCPUs (AMD EPYC).", "HSE06 relaxation of a reaction's end in our DFT code, 2 runs (231 atoms): 14 to 19 s each on one H200.", "HSE06 elastic band in our DFT code (231 atoms): 53 s on one H200.", "HSE06 single point with a search for lower states in our DFT code, 3 runs (231 atoms): 28 to 42 s each on one H200.", "HISS single point with a search for lower states in our DFT code, 3 runs (231 atoms): 48 to 65 s each on one H200.", "HISS single point with a search for lower states in our DFT code (230 atoms): 462 s on 32 vCPUs (AMD EPYC).", "r²SCAN displacements of hydrogen in our DFT code, 3 runs (231 atoms): 117 to 174 s each on 16 vCPUs (AMD EPYC, Intel Xeon)."]}